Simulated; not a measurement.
{"material": "WSi₂N₄ on BiI₃", "family": "stacked monolayers of unlike semiconductors", "design": {"first": "BiI3", "second": "WSi2N4"}, "what": "The band offsets of one monolayer on another. The barrier for an electron is the second sheet's conduction edge less the first's, and for a hole the first's valence edge less the second's. Where a sheet's two faces are of different elements, the one named last faces the other sheet. A polar sheet's free structure may be given either way up. No sheet's stability was tested. Structures are Cartesian, in Å.", "method": "Each free sheet is relaxed in r²SCAN+rVV10 within its structure type, after a rough relaxation in PBEsol. Its band edges against the vacuum are HSE06's, with r²SCAN's shift by spin–orbit coupling. A slightly strained common cell, relaxed in r²SCAN+rVV10, adds the dipole that joining makes. It stands for a twisted or incommensurate stack, on which the spacing and binding depend. The sheets' mixing of states and screening of each other are left out, as are excitons, and an alloy is one ordered cell. All is in VASP, without spin polarisation.", "check_against_measurements": {"summary": "No barrier for electrons was scored against a measurement in this family. Five between dichalcogenides of Mo, W or Pt were missed by 0.07 eV on average (Baranowski 2017, Li 2021, Catanzaro 2023, Zhao 2024, Zhang 2025). The one that was found for another sheet, from MoS₂ into BN, is converted from two measurements for holes that disagree (Xing 2020, Huberich 2026), and the calculation is 1.3 eV under their mean. The barrier for holes failed its check, mostly through doubtful measurements that it missed by up to 2.8 eV, as from WSe₂ into SnS₂ (Zribi 2019). It was 0.4 to 0.5 eV too small into BN from three dichalcogenides (Ulstrup 2019, Sushko 2020, Magorrian 2022), and 0.4 too large from MoSe₂ into PbI₂ (Xiao 2020). From WS₂ into GaS it is 0.97 eV, against 0.58 for stoichiometric GaS and 0.92 for a sulphur-poor film (Lu 2021). The least change below is a guess from those misses. No binding energy was checked.", "properties": {"barrier for electrons": {"bar": "unchecked", "least_change_taken_as_resolved": "0.6 eV"}}, "failed": {"barrier for holes": "an error in a change of 1.12 eV, against a bar of 0.35 and 1.07 for predicting no change, mostly through three doubtful measurements among nine"}}, "first": {"name": "BiI3", "formula": "BiI3", "structure_type": "a honeycomb of octahedra, like BiI₃", "edges_against_the_facing_vacuum_eV": {"r2SCAN": {"valence": -6.757, "conduction": -3.831}, "HSE06": {"valence": -7.041, "conduction": -3.775}, "HSE06_with_spin_orbit_shift": {"valence": -6.792, "conduction": -4.628}}, "edges_in_this_cell's_zone": ["0.28 Å⁻¹ from Γ", "Γ"], "gap_eV": 2.164, "least_direct_gap_eV": 2.33, "vacuum_rise_from_far_to_facing_side_eV": -0.0, "before_relaxing": {"symbols": ["I", "I", "I", "Bi", "I", "I", "Bi", "I"], "cell": [[7.455266, 0.0, 0.0], [-3.727633, 6.45645, 0.0], [0.0, 0.0, 17.396724]], "positions": [[1.242544, 2.15215, 7.0], [2.485089, 0.0, 10.396724], [4.970178, -0.0, 7.0], [0.0, 4.3043, 8.698362], [2.485089, 4.3043, 10.396724], [-2.485089, 4.3043, 7.0], [3.727633, 2.15215, 8.698362], [-1.242544, 2.15215, 10.396724]]}, "relaxed": {"symbols": ["I", "I", "I", "Bi", "I", "I", "Bi", "I"], "cell": [[7.569155, 0.0, 0.0], [-3.784578, 6.555081, 0.0], [0.0, 0.0, 17.616638]], "positions": [[1.27976, 2.216609, 7.0], [2.559519, 0.0, 10.616638], [5.009636, 0.0, 7.0], [0.0, 4.370054, 8.808319], [2.504818, 4.338472, 10.616638], [-2.504818, 4.338472, 7.0], [3.784578, 2.185027, 8.808319], [-1.27976, 2.216609, 10.616638]]}}, "second": {"name": "WSi2N4", "formula": "WSi2N4", "structure_type": "seven planes, like MoSi₂N₄", "edges_against_the_facing_vacuum_eV": {"r2SCAN": {"valence": -5.199, "conduction": -2.913}, "HSE06": {"valence": -5.583, "conduction": -2.824}, "HSE06_with_spin_orbit_shift": {"valence": -5.598, "conduction": -2.868}}, "edges_in_this_cell's_zone": ["Γ", "K"], "gap_eV": 2.73, "least_direct_gap_eV": 2.76, "vacuum_rise_from_far_to_facing_side_eV": 0.0, "before_relaxing": {"symbols": ["N", "Si", "N", "W", "N", "Si", "N"], "cell": [[2.9484, 0.0, 0.0], [-1.4742, 2.553389, 0.0], [0.0, 0.0, 21.318539]], "positions": [[1.4742, 0.85113, 7.0], [0.0, 1.70226, 7.643982], [0.0, 1.70226, 9.463982], [0.0, 0.0, 10.659269], [0.0, 1.70226, 11.854557], [0.0, 1.70226, 13.674557], [1.4742, 0.85113, 14.318539]]}, "relaxed": {"symbols": ["N", "Si", "N", "W", "N", "Si", "N"], "cell": [[2.895136, 0.0, 0.0], [-1.447568, 2.507261, 0.0], [0.0, 0.0, 20.969224]], "positions": [[1.447568, 0.835754, 7.0], [0.0, 1.671507, 7.492922], [0.0, 1.671507, 9.227917], [0.0, -0.0, 10.484612], [0.0, 1.671507, 11.741307], [0.0, 1.671507, 13.476302], [1.447568, 0.835754, 13.969224]]}}, "alignment": "type II, with electrons in BiI₃ and holes in WSi₂N₄, 1.04 eV apart", "barriers_from_first_into_second_eV": {"electron": 1.69, "hole": -1.124}, "stack": {"principal_strains": [[-0.0185, -0.0185], [0.0196, 0.0196]], "spacing_A": 3.539, "rigid_binding_meV_per_A2": 13.64, "rise_of_second_sheet_by_the_dipole_eV": -0.07, "before_relaxing": {"symbols": ["I", "I", "I", "Bi", "I", "I", "Bi", "I", "I", "I", "I", "Bi", "I", "I", "Bi", "I", "I", "I", "I", "Bi", "I", "I", "Bi", "I", "N", "Si", "N", "W", "N", "Si", "N", "N", "Si", "N", "W", "N", "Si", "N", "N", "Si", "N", "W", "N", "Si", "N", "N", "Si", "N", "W", "N", "Si", "N", "N", "Si", "N", "W", "N", "Si", "N", "N", "Si", "N", "W", "N", "Si", "N", "N", "Si", "N", "W", "N", "Si", "N", "N", "Si", "N", "W", "N", "Si", "N", "N", "Si", "N", "W", "N", "Si", "N", "N", "Si", "N", "W", "N", "Si", "N", "N", "Si", "N", "W", "N", "Si", "N", "N", "Si", "N", "W", "N", "Si", "N", "N", "Si", "N", "W", "N", "Si", "N", "N", "Si", "N", "W", "N", "Si", "N", "N", "Si", "N", "W", "N", "Si", "N", "N", "Si", "N", "W", "N", "Si", "N", "N", "Si", "N", "W", "N", "Si", "N", "N", "Si", "N", "W", "N", "Si", "N", "N", "Si", "N", "W", "N", "Si", "N"], "cell": [[12.867221, 0.0, 0.0], [-6.433611, 11.14334, 0.0], [0.0, 0.0, 27.915862]], "positions": [[2.175534, 6.172848, 7.0], [-0.0, 4.916804, 10.616638], [-0.0, 2.512089, 7.0], [4.289074, 7.428893, 8.808319], [4.258077, 4.970491, 10.616638], [4.258077, 9.887295, 7.0], [2.144537, 3.714446, 8.808319], [2.175533, 8.684938, 10.616638], [-4.258077, 9.887295, 7.0], [6.43361, 8.631251, 10.616638], [6.433611, 6.226536, 7.0], [4.289074, -0.0, 8.808319], [-2.175534, 8.684938, 10.616638], [4.258077, 2.458402, 7.0], [-4.289074, 7.428893, 8.808319], [2.175534, 1.256045, 10.616638], [8.609144, 2.458401, 7.0], [6.433611, 1.202357, 10.616638], [-0.0, 9.940983, 7.0], [-2.144537, 3.714446, 8.808319], [10.691688, 1.256044, 10.616638], [-2.175534, 6.172848, 7.0], [8.578148, -1e-06, 8.808319], [8.609144, 4.970492, 10.616638], [9.113888, 2.124972, 20.915862], [9.791111, 0.560995, 20.42294], [9.791111, 0.560995, 18.687945], [10.806944, 1.929475, 17.43125], [9.791111, 0.560995, 16.174555], [9.791111, 0.560995, 14.43956], [9.113888, 2.124972, 13.946638], [7.082221, 6.816904, 20.915862], [7.759444, 5.252927, 20.42294], [7.759444, 5.252927, 18.687945], [8.775277, 6.621407, 17.43125], [7.759444, 5.252927, 16.174555], [7.759444, 5.252927, 14.43956], [7.082221, 6.816904, 13.946638], [6.74361, 3.884446, 20.915862], [7.420833, 2.320469, 20.42294], [7.420833, 2.320469, 18.687945], [8.436666, 3.688949, 17.43125], [7.420833, 2.320469, 16.174555], [7.420833, 2.320469, 14.43956], [6.74361, 3.884446, 13.946638], [6.404999, 0.951988, 20.915862], [0.648611, 10.531351, 20.42294], [0.648611, 10.531351, 18.687945], [8.098055, 0.756492, 17.43125], [0.648611, 10.531351, 16.174555], [0.648611, 10.531351, 14.43956], [6.404999, 0.951988, 13.946638], [4.711944, 8.576379, 20.915862], [5.389166, 7.012402, 20.42294], [5.389166, 7.012402, 18.687945], [6.404999, 8.380882, 17.43125], [5.389166, 7.012402, 16.174555], [5.389166, 7.012402, 14.43956], [4.711944, 8.576379, 13.946638], [4.373333, 5.643921, 20.915862], [5.050555, 4.079944, 20.42294], [5.050555, 4.079944, 18.687945], [6.066388, 5.448424, 17.43125], [5.050555, 4.079944, 16.174555], [5.050555, 4.079944, 14.43956], [4.373333, 5.643921, 13.946638], [4.034722, 2.711463, 20.915862], [4.711944, 1.147486, 20.42294], [4.711944, 1.147486, 18.687945], [5.727777, 2.515966, 17.43125], [4.711944, 1.147486, 16.174555], [4.711944, 1.147486, 14.43956], [4.034722, 2.711463, 13.946638], [2.341666, 10.335854, 20.915862], [3.018889, 8.771877, 20.42294], [3.018889, 8.771877, 18.687945], [4.034722, 10.140357, 17.43125], [3.018889, 8.771877, 16.174555], [3.018889, 8.771877, 14.43956], [2.341666, 10.335854, 13.946638], [2.003055, 7.403396, 20.915862], [2.680278, 5.839419, 20.42294], [2.680278, 5.839419, 18.687945], [3.696111, 7.207899, 17.43125], [2.680278, 5.839419, 16.174555], [2.680278, 5.839419, 14.43956], [2.003055, 7.403396, 13.946638], [1.664444, 4.470938, 20.915862], [2.341667, 2.906961, 20.42294], [2.341667, 2.906961, 18.687945], [3.3575, 4.275441, 17.43125], [2.341667, 2.906961, 16.174555], [2.341667, 2.906961, 14.43956], [1.664444, 4.470938, 13.946638], [1.325833, 1.53848, 20.915862], [-4.430555, 11.117843, 20.42294], [-4.430555, 11.117843, 18.687945], [3.018889, 1.342983, 17.43125], [-4.430555, 11.117843, 16.174555], [-4.430555, 11.117843, 14.43956], [1.325833, 1.53848, 13.946638], [-0.367223, 9.162871, 20.915862], [0.31, 7.598894, 20.42294], [0.31, 7.598894, 18.687945], [1.325833, 8.967374, 17.43125], [0.31, 7.598894, 16.174555], [0.31, 7.598894, 14.43956], [-0.367223, 9.162871, 13.946638], [-0.705834, 6.230413, 20.915862], [-0.028611, 4.666436, 20.42294], [-0.028611, 4.666436, 18.687945], [0.987222, 6.034916, 17.43125], [-0.028611, 4.666436, 16.174555], [-0.028611, 4.666436, 14.43956], [-0.705834, 6.230413, 13.946638], [-1.044445, 3.297955, 20.915862], [-0.367222, 1.733978, 20.42294], [-0.367222, 1.733978, 18.687945], [0.648611, 3.102458, 17.43125], [-0.367222, 1.733978, 16.174555], [-0.367222, 1.733978, 14.43956], [-1.044445, 3.297955, 13.946638], [11.484166, 0.365497, 20.915862], [5.727777, 9.94486, 20.42294], [5.727777, 9.94486, 18.687945], [0.31, 0.17, 17.43125], [5.727777, 9.94486, 16.174555], [5.727777, 9.94486, 14.43956], [11.484166, 0.365497, 13.946638], [-2.7375, 10.922345, 20.915862], [-2.060278, 9.358368, 20.42294], [-2.060278, 9.358368, 18.687945], [-1.044445, 10.726848, 17.43125], [-2.060278, 9.358368, 16.174555], [-2.060278, 9.358368, 14.43956], [-2.7375, 10.922345, 13.946638], [-3.076111, 7.989887, 20.915862], [-2.398889, 6.42591, 20.42294], [-2.398889, 6.42591, 18.687945], [-1.383056, 7.79439, 17.43125], [-2.398889, 6.42591, 16.174555], [-2.398889, 6.42591, 14.43956], [-3.076111, 7.989887, 13.946638], [9.452499, 5.05743, 20.915862], [10.129722, 3.493453, 20.42294], [10.129722, 3.493453, 18.687945], [-1.721667, 4.861933, 17.43125], [10.129722, 3.493453, 16.174555], [10.129722, 3.493453, 14.43956], [9.452499, 5.05743, 13.946638], [7.420832, 9.749362, 20.915862], [8.098055, 8.185385, 20.42294], [8.098055, 8.185385, 18.687945], [-3.753333, 9.553865, 17.43125], [8.098055, 8.185385, 16.174555], [8.098055, 8.185385, 14.43956], [7.420832, 9.749362, 13.946638]]}, "relaxed": {"symbols": ["I", "I", "I", "Bi", "I", "I", "Bi", "I", "I", "I", "I", "Bi", "I", "I", "Bi", "I", "I", "I", "I", "Bi", "I", "I", "Bi", "I", "N", "Si", "N", "W", "N", "Si", "N", "N", "Si", "N", "W", "N", "Si", "N", "N", "Si", "N", "W", "N", "Si", "N", "N", "Si", "N", "W", "N", "Si", "N", "N", "Si", "N", "W", "N", "Si", "N", "N", "Si", "N", "W", "N", "Si", "N", "N", "Si", "N", "W", "N", "Si", "N", "N", "Si", "N", "W", "N", "Si", "N", "N", "Si", "N", "W", "N", "Si", "N", "N", "Si", "N", "W", "N", "Si", "N", "N", "Si", "N", "W", "N", "Si", "N", "N", "Si", "N", "W", "N", "Si", "N", "N", "Si", "N", "W", "N", "Si", "N", "N", "Si", "N", "W", "N", "Si", "N", "N", "Si", "N", "W", "N", "Si", "N", "N", "Si", "N", "W", "N", "Si", "N", "N", "Si", "N", "W", "N", "Si", "N", "N", "Si", "N", "W", "N", "Si", "N", "N", "Si", "N", "W", "N", "Si", "N"], "cell": [[12.867221, 0.0, 0.0], [-6.433611, 11.14334, 0.0], [0.0, 0.0, 28.121933]], "positions": [[2.153648, 6.184551, 7.002205], [0.000558, 4.943057, 10.686301], [-0.002025, 2.487117, 7.001383], [4.290061, 7.430656, 8.842123], [4.276381, 4.953129, 10.679695], [4.280541, 9.898643, 7.001666], [2.145456, 3.713965, 8.841511], [2.154416, 8.673009, 10.686572], [-4.279832, 9.899874, 7.001101], [6.432269, 8.656428, 10.687097], [6.43361, 6.202681, 7.001709], [4.287665, 0.000628, 8.840694], [-2.150611, 8.675829, 10.683736], [4.279008, 2.471293, 7.0], [8.577577, 7.429737, 8.842182], [2.158225, 1.241596, 10.684785], [8.588693, 2.471366, 7.000712], [6.434476, 1.227931, 10.675531], [0.002195, 9.915859, 7.000887], [10.723205, 3.712323, 8.841979], [10.715125, 1.244376, 10.685564], [-2.154489, 6.186101, 7.00225], [2.144381, 11.14309, 8.841167], [8.581268, 4.958597, 10.677733], [9.11376, 2.124486, 21.121588], [9.790889, 0.560609, 20.649479], [9.790851, 0.560515, 18.910567], [10.806446, 1.929137, 17.670968], [9.790938, 0.561466, 16.429017], [9.790144, 0.561224, 14.690281], [9.111896, 2.125567, 14.220845], [7.082227, 6.816786, 21.12126], [7.759638, 5.252975, 20.649295], [7.759607, 5.253211, 18.910743], [8.775124, 6.621469, 17.670026], [7.758403, 5.252147, 16.430394], [7.759639, 5.252614, 14.692163], [7.082954, 6.81555, 14.220052], [6.743646, 3.88451, 21.121391], [7.420765, 2.320339, 20.649733], [7.421132, 2.320386, 18.911262], [8.436623, 3.689, 17.670968], [7.421264, 2.322614, 16.43172], [7.420957, 2.32124, 14.694271], [6.74374, 3.884245, 14.21618], [6.404863, 0.951937, 21.121702], [0.648598, 10.531456, 20.649331], [0.648921, 10.531026, 18.910629], [8.098113, 0.756359, 17.670004], [0.649315, 10.529474, 16.430494], [0.648801, 10.531613, 14.692665], [6.404596, 0.952808, 14.233405], [4.712207, 8.576513, 21.121419], [5.389017, 7.012523, 20.649256], [5.388513, 7.012427, 18.910783], [6.40489, 8.380859, 17.670515], [5.389842, 7.013485, 16.430468], [5.390669, 7.013126, 14.692242], [4.712873, 8.576718, 14.219252], [4.373276, 5.64414, 21.12168], [5.050394, 4.080103, 20.650057], [5.050441, 4.079998, 18.911175], [6.066164, 5.448366, 17.670544], [5.051407, 4.078665, 16.430531], [5.051078, 4.079596, 14.692474], [4.374731, 5.645259, 14.229697], [4.034783, 2.711331, 21.121821], [4.711979, 1.147211, 20.649585], [4.711754, 1.14703, 18.910856], [5.727778, 2.515553, 17.671074], [4.710403, 1.147876, 16.430518], [4.710917, 1.147793, 14.692059], [4.035476, 2.71193, 14.217341], [2.341682, 10.335384, 21.121231], [3.018884, 8.771652, 20.648866], [3.019018, 8.771672, 18.910123], [4.034362, 10.140181, 17.669327], [3.018327, 8.771901, 16.427816], [3.019447, 8.772136, 14.688069], [2.341018, 10.337286, 14.2197], [2.003247, 7.403468, 21.12184], [2.68001, 5.839635, 20.649206], [2.679995, 5.83972, 18.910526], [3.69602, 7.207859, 17.669388], [2.679172, 5.839243, 16.430343], [2.680613, 5.838883, 14.692272], [2.002575, 7.401768, 14.220819], [1.664806, 4.471127, 21.121461], [2.341817, 2.906865, 20.649449], [2.341854, 2.906845, 18.910729], [3.357408, 4.275362, 17.670214], [2.34264, 2.906847, 16.429121], [2.342018, 2.907776, 14.690048], [1.665774, 4.471066, 14.21945], [1.325498, 1.538994, 21.121757], [-4.430646, 11.118254, 20.649377], [-4.430387, 11.117574, 18.910686], [3.018538, 1.342995, 17.670245], [-4.430233, 11.11764, 16.429555], [-4.430119, 11.118416, 14.691097], [1.323407, 1.539483, 14.225576], [-0.367371, 9.163329, 21.121096], [0.310419, 7.599386, 20.649274], [0.310473, 7.599027, 18.910795], [1.325985, 8.966784, 17.669937], [0.309532, 7.599552, 16.429747], [0.309805, 7.599197, 14.691574], [-0.366408, 9.163567, 14.216393], [-0.705061, 6.230771, 21.121496], [-0.028227, 4.666545, 20.649128], [-0.028762, 4.666242, 18.910502], [0.986565, 6.034725, 17.669677], [-0.029169, 4.665936, 16.427958], [-0.028718, 4.665518, 14.688464], [-0.706324, 6.231497, 14.21951], [-1.044342, 3.298231, 21.121473], [-0.367468, 1.73389, 20.649509], [-0.367122, 1.734046, 18.910916], [0.648691, 3.102259, 17.669728], [-0.36842, 1.733984, 16.431512], [-0.368567, 1.734732, 14.694071], [-1.045643, 3.296801, 14.219782], [11.483973, 0.36544, 21.12154], [5.727844, 9.944979, 20.649258], [5.727506, 9.944891, 18.910553], [0.310112, 0.169935, 17.670439], [5.728116, 9.944314, 16.42998], [5.728458, 9.944755, 14.692111], [11.48493, 0.364744, 14.222454], [-2.737486, 10.922465, 21.121933], [-2.060529, 9.358685, 20.649274], [-2.060738, 9.35879, 18.910475], [-1.04427, 10.726378, 17.669649], [-2.059641, 9.358561, 16.428187], [-2.06054, 9.358307, 14.688738], [-2.737365, 10.92295, 14.21773], [-3.076026, 7.989663, 21.121194], [-2.398453, 6.425531, 20.649596], [-2.398988, 6.425549, 18.911006], [-1.383077, 7.794685, 17.670832], [-2.397523, 6.425917, 16.432022], [-2.398893, 6.425591, 14.694297], [-3.077295, 7.987585, 14.224789], [9.452316, 5.057377, 21.121788], [10.129663, 3.493159, 20.649571], [10.129609, 3.493434, 18.911158], [-1.721647, 4.861567, 17.670274], [10.129987, 3.491943, 16.43085], [10.129258, 3.492514, 14.692078], [9.454058, 5.057015, 14.23028], [-5.446339, 9.749502, 21.121328], [8.098261, 8.185421, 20.649427], [8.098311, 8.185657, 18.910524], [-3.753016, 9.553765, 17.669148], [8.096971, 8.18585, 16.429428], [8.097751, 8.184712, 14.690915], [-5.445372, 9.750181, 14.219383]]}}, "run_times": ["r²SCAN+rVV10 relaxation of a free sheet in VASP, on 5×5 k-points (8 atoms): 1,596 s on 16 vCPUs (Intel Xeon).", "r²SCAN and HSE06 bands of a free sheet in VASP, on 6×6 k-points (8 atoms): 216 s on 60 vCPUs (AMD EPYC).", "r²SCAN bands of a free sheet with spin–orbit coupling in VASP, on 6×6 k-points (8 atoms): 369 s on 60 vCPUs (Intel Xeon).", "r²SCAN+rVV10 relaxation of a free sheet in VASP, on 11×11 k-points (7 atoms): 219 s on 16 vCPUs (AMD EPYC).", "r²SCAN and HSE06 bands of a free sheet in VASP, on 18×18 k-points (7 atoms): 476 s on 16 vCPUs (Intel Xeon).", "r²SCAN bands of a free sheet with spin–orbit coupling in VASP, on 36×36 k-points (7 atoms): 925 s on 16 vCPUs (AMD EPYC).", "r²SCAN+rVV10 search for the stack's spacing in VASP, on 2×2 k-points (157 atoms): 3,572 s on 60 vCPUs (AMD EPYC).", "r²SCAN+rVV10 relaxation of the stack in VASP, on 2×2 k-points, 2 runs (157 atoms): 1,872 to 6,440 s each on 60 vCPUs (AMD EPYC, Intel Xeon).", "r²SCAN+rVV10 energy and dipole of the stack in VASP, on 2×2 k-points (157 atoms): 5,280 s on 60 vCPUs (Intel Xeon).", "r²SCAN+rVV10 energy and dipole of the stack's lower sheet in VASP, on 2×2 k-points (24 atoms): 235 s on 60 vCPUs (Intel Xeon).", "r²SCAN+rVV10 energy and dipole of the stack's upper sheet in VASP, on 2×2 k-points (133 atoms): 1,606 s on 60 vCPUs (AMD EPYC)."]}